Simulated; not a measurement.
{"formula": "Sc4Pd2PtAu", "space_group": "R-3m", "property": "Mössbauer parameters", "of": {"nucleus": "197Au"}, "method": {"name": "r²SCAN", "program": "dft", "known_error": "Those of linear gold(I) were 11 to 38% too small, and those of square-planar gold(III) up to 1.9 mm/s off, most of all where the measured one is near zero."}, "notes": ["Spin–orbit coupling is left out, which can move the gradients at and beside Pt and Au. In our tests it moved some heavy elements' by next to nothing, and Bi's in Bi₂Se₃ by over half.", "The line was fitted to shifts from −1.47 to +2.45 mm/s, so one outside that range may be further off."], "structure": {"cell": {"a": 4.684, "c": 22.99}, "sites": [["Sc", "6c", 0, 0, 0.1226], ["Sc", "6c", 0, 0, 0.3731], ["Pd", "6c", 0, 0, 0.2512], ["Pt", "3a", 0, 0, 0], ["Au", "3b", 0, 0, 0.5]], "relaxed_in": "r²SCAN", "starting_structure": "a calculated one from the Alexandria database"}, "values": {"sites": {"Au": {"isomer_shift_mm_per_s": null, "quadrupole_splitting_mm_per_s": -0.06, "Vzz_1e21_V_per_m2": -0.59, "asymmetry": 0, "Vzz_axis": "along c (towards a neighbouring Sc)"}}}, "ground_state": {"method": "r²SCAN", "program": "dft", "energy_above_hull_meV_per_atom": 3, "magnetic_order": "none"}, "notes_on_the_results": {"notes": ["The parameters are for atoms at rest. Velocities are for the γ ray of 77.3 keV. The splitting has the sign of eQVzz, for the ground level's tabulated quadrupole moment Q of +547 mb (Stone, IAEA, INDC(NDS)-0833, 2021).", "At Au the isomer shift comes out as +6.21 mm/s.", "At Au, a coarser mesh of k-points changes the quadrupole splitting by 0.01 mm/s.", "By Löwdin's projections in the DFT code, Au's d orbitals hold 9.59 electrons, and dxy + dx²−y² − (dxz + dyz)/2 − dz² is 0.00, with z along the axis of Vzz. These counts move charge from anions to cations, so they compare only between sites with like neighbours, and to about 0.03 electron. A positive imbalance makes Vzz more positive, but uneven p orbitals, which aren't counted, often outweigh it.", "The isomer shift is against a source in Pt, from the density at the nucleus by a straight line that is fitted to the measured shifts of 12 sites. It misses those by nearly a fifth of their range, so the shift isn't given as a value."]}, "run_times": {"this_property": ["r²SCAN single point with electric field gradients (8 atoms, 2,916 k-points): 2.5 min on 4 vCPUs (Intel Xeon).", "r²SCAN single point with electric field gradients on a coarser k-mesh as a check (8 atoms, 1,372 k-points): 94 s on 4 vCPUs (Intel Xeon).", "r²SCAN single point (8 atoms, 784 k-points): 25 s on 4 vCPUs (AMD EPYC).", "Together these used 18 vCPU-minutes."]}}